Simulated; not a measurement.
{"material": "amorphous SiO₂/largely crystalline HfO₂ with an oxide layer of 75% Th and 25% Mo", "family": "dipole layers between amorphous silica and largely crystalline hafnia", "design": {"dopant": "Mo", "codopant": "Th", "share": 75}, "added_cations_1e14_per_cm2": {"Mo": 1.81, "Th": 5.44}, "method": "Learned potentials made this structure. NEP89 quenched the two films, and PET-MAD relaxed them, and then, with every mass set to 25 u, melted the middle of the stack at 5000 K, held it at 3200 K for 4.5 ps, cooled it to 1400 K in 9 ps and then to 100 K, and relaxed it. r²SCAN at 500 eV (PAW, Γ point, dipole correction) then relaxed it for up to 12 steps, towards 0.12 eV/Å. Atoms tagged 0 stayed where the potentials put them, and those tagged 2 moved as one body. The undoped stacks' and crystalline oxides' values were calculated beforehand in the DFT code, with the same PAW files. A threshold shift is the vacuum step of a blank, which is the same stack with a layer of HfO₂, less this stack's.", "check_against_measurements": "This method missed its check: for six elements, differences between mean shifts were 0.32 V off, where 0.25 was allowed and predicting no change gives 0.44. That supports a large change's direction, and not its size. The other quantities are unchecked. No measured shift was compared for Mo. No measured shift was compared for Th.", "limits": "There is no silicon channel, gate metal or fixed charge, and the layer was put at the interface by hand. The potentials have no explicit long-range electrostatics. PET-MAD's energies favour large dipoles more than r²SCAN's do, so it probably exaggerates differences between layers. The slab's free faces can set its gap. The melt's height is fixed by an assumed volume for each oxide, which the added thickness mostly repeats.", "note": "This is one small glass. Its step scatters from glass to glass by 0.6 to 1.2 V, depending on the layer, so only the mean of many is a prediction. A state's shares are as the DFT code divides it among the atoms, and another division would give other shares.", "zero_of_the_shifts": "The blank only adds HfO₂ to HfO₂, which should shift nothing, yet its vacuum step lies 0.26 ± 0.05 V from that of the stack with no layer, for an unknown cause. So the zero of these shifts is unsure by about that much, and those from the blank were mostly more negative than the measured ones.", "threshold_shift_of_all_cells_V": {"mean": -0.302, "standard_error": 0.068, "cells": 125, "mean_from_the_stack_with_no_layer": -0.033}, "r2SCAN": {"vacuum_step_hafnia_less_silica_eV": -1.798, "slab_gap_eV": 2.711, "highest_filled_state_shares": {"O": 0.94, "Si": 0.0, "Hf": 0.03, "Th": 0.02, "Mo": 0.0}, "lowest_empty_state_shares": {"O": 0.39, "Si": 0.01, "Hf": 0.02, "Th": 0.02, "Mo": 0.56}, "threshold_shift_V": 0.153, "largest_force_left_eV_per_angstrom": 0.511, "dopants": {"Mo": {"effective_coordination_number": 4.39, "oxygen_bond_angstrom": 1.819, "share_of_its_oxygens_on_Si": 0.3, "share_of_its_oxygens_on_Hf": 0.4}, "Th": {"effective_coordination_number": 5.73, "oxygen_bond_angstrom": 2.342, "share_of_its_oxygens_on_Si": 0.34, "share_of_its_oxygens_on_Hf": 0.72}}, "Si_O_Si_bridges": 41, "oxygens_on_one_Si": 14, "O_O_bonds": 0}, "structure_from_the_learned_potentials": {"cell_angstrom": [10.5, 10.5, 30.0], "elements": "O O O O O O Si Si Si O O O Si O Si Si Si Si O O O O O Si O O O Si O O Si O O O Si O O O Si O O Si O O O O O Si Si O Si O O O O O Si O O Si O Si O Si Si Si O O Si O O O O Hf Hf O Hf Hf O O Hf O O O Hf O O O O O O O Hf O Hf O O O O O Hf Hf O O O Hf Hf Hf O Hf O Hf O O O Hf O Hf O O O O O Hf O O O O O Hf O O Hf O Hf O O O Hf O O Hf Hf O O O Th Mo O O O O O O Th O Th O O O Th O Mo O O O Th Th O O", "tags": "11001100000011010001100001110101101101101100000100001011100001010101011112222112122221212122212121222122211211112112121221211112221211111111221211111111111111111111111111", "positions_angstrom": [[0.194, 5.458, 12.407], [3.59, 5.074, 10.834], [2.245, 6.961, 5.962], [9.739, 0.756, 5.176], [0.167, 1.283, 10.592], [6.784, 10.095, 10.377], [4.377, 3.445, 6.744], [8.325, 4.834, 6.524], [2.793, 5.748, 6.891], [3.972, 4.904, 6.111], [1.731, 2.239, 8.814], [9.006, 8.667, 5.503], [6.444, 2.06, 13.323], [3.662, 9.23, 12.915], [6.05, 4.673, 8.752], [7.818, 0.291, 11.414], [5.438, 9.182, 6.58], [8.047, 7.608, 6.3], [8.058, 1.578, 6.946], [2.363, 2.437, 11.343], [3.436, 7.597, 10.739], [2.16, 9.079, 7.713], [0.265, 2.458, 6.752], [9.608, 6.411, 8.535], [4.755, 3.789, 8.304], [7.049, 3.854, 9.661], [3.708, 6.448, 13.079], [0.191, 10.296, 11.166], [3.973, 8.956, 5.905], [8.695, 3.63, 18.77], [6.451, 1.424, 6.824], [8.209, 1.72, 10.727], [3.466, 3.877, 13.396], [10.213, 9.863, 7.383], [9.873, 4.91, 11.163], [0.257, 3.845, 10.334], [1.187, 9.284, 5.305], [5.511, 6.047, 9.448], [7.856, 2.357, 18.129], [9.506, 5.06, 7.637], [9.428, 6.052, 10.093], [4.115, 5.033, 12.393], [5.422, 9.258, 8.223], [1.712, 4.614, 7.362], [3.032, 2.526, 6.63], [6.487, 8.022, 6.174], [5.645, 2.652, 6.112], [3.916, 6.334, 9.765], [9.346, 2.083, 6.086], [3.34, 6.514, 8.203], [2.411, 8.58, 6.177], [6.914, 4.845, 7.371], [7.169, 0.628, 12.898], [8.411, 7.38, 7.909], [0.635, 9.361, 9.906], [9.165, 9.921, 11.611], [1.155, 2.501, 10.298], [0.404, 7.352, 8.306], [8.251, 6.157, 5.587], [1.647, 2.975, 7.385], [6.047, 0.08, 6.02], [3.122, 7.801, 12.373], [5.942, 1.275, 8.357], [7.436, 3.092, 10.981], [10.173, 9.781, 5.762], [5.604, 10.468, 9.29], [8.738, 3.546, 5.602], [4.299, 0.263, 10.169], [0.667, 8.96, 8.327], [8.455, 4.175, 11.731], [0.088, 8.386, 15.18], [6.072, 2.598, 11.77], [0.88, 0.1, 16.121], [2.08, 4.439, 23.292], [9.077, 4.433, 23.298], [0.328, 0.298, 23.0], [0.333, 7.023, 24.393], [6.742, 7.527, 18.646], [2.463, 7.034, 20.818], [7.331, 5.548, 23.013], [1.481, 4.893, 17.577], [7.331, 0.299, 23.007], [5.582, 5.879, 24.824], [0.312, 3.02, 22.809], [3.829, 1.77, 24.393], [8.037, 6.75, 20.243], [2.078, 0.63, 24.81], [1.194, 10.323, 12.458], [5.577, 3.067, 24.778], [5.403, 9.809, 21.135], [2.088, 8.323, 24.756], [3.847, 8.272, 22.805], [0.324, 1.771, 24.392], [3.194, 8.966, 18.56], [3.838, 7.025, 24.393], [7.8, 6.702, 12.694], [9.084, 8.32, 24.77], [0.431, 5.394, 19.308], [2.084, 5.883, 24.816], [2.072, 3.07, 24.759], [5.583, 9.685, 23.289], [0.359, 0.095, 20.473], [9.08, 0.625, 24.818], [3.832, 0.299, 22.998], [5.588, 8.321, 24.768], [7.416, 4.884, 20.307], [2.504, 0.124, 17.475], [5.583, 4.434, 23.301], [0.837, 0.27, 18.574], [0.158, 3.325, 20.138], [2.288, 4.234, 21.088], [3.523, 7.515, 17.066], [5.574, 0.624, 24.816], [1.214, 3.14, 18.45], [2.3, 6.276, 16.004], [7.327, 1.771, 24.4], [9.47, 1.635, 20.386], [9.079, 9.684, 23.291], [2.056, 9.706, 21.188], [9.086, 5.877, 24.822], [3.837, 3.02, 22.812], [9.182, 9.629, 21.21], [3.835, 5.547, 23.008], [3.711, 8.684, 20.578], [8.301, 7.365, 17.308], [5.433, 7.548, 17.143], [5.569, 4.665, 21.152], [9.07, 3.068, 24.776], [7.325, 3.018, 22.815], [2.081, 9.689, 23.285], [4.065, 3.724, 19.233], [0.329, 5.546, 23.007], [3.793, 5.592, 20.27], [3.832, 1.203, 19.12], [4.926, 2.595, 17.823], [9.248, 4.556, 21.186], [1.52, 1.799, 20.788], [5.724, 4.986, 12.476], [1.57, 9.61, 14.433], [7.288, 3.236, 13.981], [0.327, 8.27, 22.807], [7.335, 7.025, 24.4], [3.33, 2.438, 20.681], [7.337, 8.269, 22.81], [5.028, 7.226, 19.992], [10.444, 8.563, 19.192], [3.65, 0.894, 12.128], [3.304, 2.828, 14.99], [4.461, 3.714, 16.119], [6.666, 5.383, 18.522], [1.87, 3.582, 15.676], [3.059, 5.978, 18.404], [8.634, 1.022, 17.74], [3.688, 1.518, 16.593], [8.088, 5.185, 16.65], [6.587, 2.078, 19.206], [10.406, 6.986, 20.697], [7.432, 9.394, 18.847], [8.936, 5.156, 14.507], [2.942, 9.156, 15.96], [9.654, 9.491, 17.296], [5.011, 1.73, 13.981], [7.302, 5.306, 13.513], [6.517, 5.803, 15.021], [6.886, 2.96, 16.967], [10.344, 5.418, 16.617], [0.582, 6.217, 14.446], [7.356, 0.3, 20.491], [1.647, 7.835, 13.125], [2.534, 1.277, 14.308]]}, "structure_after_r2SCAN": {"cell_angstrom": [10.5, 10.5, 30.0], "elements": "O O O O O O Si Si Si O O O Si O Si Si Si Si O O O O O Si O O O Si O O Si O O O Si O O O Si O O Si O O O O O Si Si O Si O O O O O Si O O Si O Si O Si Si Si O O Si O O O O Hf Hf O Hf Hf O O Hf O O O Hf O O O O O O O Hf O Hf O O O O O Hf Hf O O O Hf Hf Hf O Hf O Hf O O O Hf O Hf O O O O O Hf O O O O O Hf O O Hf O Hf O O O Hf O O Hf Hf O O O Th Mo O O O O O O Th O Th O O O Th O Mo O O O Th Th O O", "tags": "11001100000011010001100001110101101101101100000100001011100001010101011112222112122221212122212121222122211211112112121221211112221211111111221211111111111111111111111111", "positions_angstrom": [[0.364, 5.208, 12.211], [3.511, 5.06, 10.722], [2.245, 6.961, 5.962], [9.739, 0.756, 5.176], [0.072, 1.179, 10.412], [6.673, 10.199, 10.449], [4.377, 3.445, 6.744], [8.325, 4.834, 6.524], [2.793, 5.748, 6.891], [3.972, 4.904, 6.111], [1.731, 2.239, 8.814], [9.006, 8.667, 5.503], [6.531, 2.032, 13.44], [3.595, 9.232, 12.83], [6.05, 4.673, 8.752], [7.792, 0.323, 11.444], [5.438, 9.182, 6.58], [8.047, 7.608, 6.3], [8.058, 1.578, 6.946], [2.163, 2.415, 11.362], [3.507, 7.605, 10.676], [2.16, 9.079, 7.713], [0.265, 2.458, 6.752], [9.608, 6.411, 8.535], [4.755, 3.789, 8.304], [6.978, 3.785, 9.671], [3.73, 6.401, 12.988], [0.123, 10.245, 11.09], [3.973, 8.956, 5.905], [8.84, 3.252, 18.347], [6.451, 1.424, 6.824], [8.206, 1.775, 10.827], [3.691, 3.759, 13.218], [10.213, 9.863, 7.383], [9.838, 4.825, 11.058], [0.009, 3.696, 10.135], [1.187, 9.284, 5.305], [5.53, 6.058, 9.425], [7.931, 1.969, 17.94], [9.506, 5.06, 7.637], [9.414, 6.069, 10.098], [4.13, 5.004, 12.244], [5.422, 9.258, 8.223], [1.712, 4.614, 7.362], [3.032, 2.526, 6.63], [6.487, 8.022, 6.174], [5.645, 2.652, 6.112], [3.933, 6.333, 9.719], [9.346, 2.083, 6.086], [3.34, 6.514, 8.203], [2.411, 8.58, 6.177], [6.914, 4.845, 7.371], [7.294, 0.635, 12.982], [8.411, 7.38, 7.909], [0.641, 9.27, 9.911], [9.099, 9.869, 11.525], [1.031, 2.44, 10.24], [0.404, 7.352, 8.306], [8.251, 6.157, 5.587], [1.647, 2.975, 7.385], [6.047, 0.08, 6.02], [3.147, 7.77, 12.285], [5.942, 1.275, 8.357], [7.396, 3.136, 11.041], [10.173, 9.781, 5.762], [5.553, 10.486, 9.272], [8.738, 3.546, 5.602], [4.187, 0.283, 10.05], [0.667, 8.96, 8.327], [8.368, 4.303, 11.712], [-0.005, 8.315, 14.898], [6.113, 2.618, 11.922], [0.885, -0.016, 15.901], [2.172, 4.06, 22.915], [9.169, 4.054, 22.921], [0.42, -0.081, 22.624], [0.425, 6.644, 24.017], [6.752, 6.954, 18.125], [2.508, 6.691, 20.437], [7.423, 5.17, 22.637], [1.332, 4.58, 17.195], [7.423, -0.08, 22.63], [5.674, 5.5, 24.448], [0.404, 2.641, 22.433], [3.921, 1.391, 24.016], [8.034, 6.23, 19.739], [2.17, 0.251, 24.434], [1.121, 10.327, 12.363], [5.668, 2.688, 24.401], [5.511, 9.418, 20.773], [2.18, 7.944, 24.38], [3.939, 7.893, 22.428], [0.416, 1.392, 24.016], [3.204, 8.691, 18.285], [3.93, 6.646, 24.016], [7.057, 7.55, 12.615], [9.176, 7.941, 24.394], [0.429, 4.985, 18.967], [2.176, 5.504, 24.44], [2.163, 2.691, 24.383], [5.675, 9.306, 22.912], [0.463, -0.134, 20.256], [9.172, 0.246, 24.441], [3.924, -0.08, 22.622], [5.68, 7.942, 24.391], [7.449, 4.344, 19.852], [2.453, -0.122, 17.229], [5.674, 4.055, 22.924], [0.789, -0.324, 18.364], [0.243, 2.999, 19.78], [2.344, 3.89, 20.751], [3.426, 7.254, 16.844], [5.666, 0.246, 24.439], [1.246, 2.77, 18.048], [2.015, 6.173, 15.811], [7.419, 1.392, 24.023], [9.544, 1.32, 20.152], [9.171, 9.305, 22.914], [2.15, 9.366, 20.843], [9.178, 5.498, 24.445], [3.929, 2.642, 22.435], [9.341, 9.168, 20.754], [3.927, 5.168, 22.632], [3.781, 8.306, 20.228], [8.18, 6.787, 16.724], [5.317, 7.203, 16.771], [5.628, 4.266, 20.78], [9.162, 2.689, 24.399], [7.417, 2.639, 22.438], [2.173, 9.31, 22.908], [4.093, 3.382, 18.916], [0.421, 5.167, 22.631], [3.808, 5.246, 19.877], [4.022, 0.853, 18.872], [5.024, 2.267, 17.593], [9.284, 4.184, 20.818], [1.651, 1.496, 20.396], [5.755, 5.089, 12.052], [1.571, 9.55, 14.238], [7.341, 3.163, 14.207], [0.419, 7.891, 22.431], [7.427, 6.646, 24.023], [3.471, 2.118, 20.373], [7.429, 7.89, 22.433], [5.052, 6.836, 19.564], [10.498, 7.695, 18.414], [3.629, 0.93, 12.017], [3.446, 2.675, 14.845], [4.625, 3.507, 15.981], [6.64, 4.811, 18.038], [2.009, 3.489, 15.413], [3.022, 5.576, 18.021], [8.545, 0.508, 17.771], [3.639, 1.345, 16.398], [7.896, 4.572, 15.976], [6.736, 1.933, 19.142], [10.331, 6.63, 20.273], [7.513, 8.784, 18.475], [8.694, 5.656, 13.932], [2.903, 8.963, 15.744], [9.577, 9.003, 16.955], [5.065, 1.604, 13.977], [7.053, 5.944, 13.122], [6.227, 5.855, 14.633], [6.949, 2.332, 16.701], [10.17, 4.783, 16.046], [0.449, 6.162, 14.197], [7.454, -0.199, 20.027], [1.63, 7.76, 12.915], [2.576, 1.184, 14.126]]}, "run_times": ["melt and quench of 2 cells with the learned potential PET-MAD, 64 runs (170 atoms): 2,316 to 6,025 s each on 4 vCPUs (AMD EPYC, Intel Xeon).", "r²SCAN relaxation, 127 runs (170 atoms): 137 to 1,621 s each on 16 vCPUs (AMD EPYC, Intel Xeon).", "HSE06 single point, 4 runs (170 atoms): 528 to 2,302 s each on 16 vCPUs (AMD EPYC, Intel Xeon)."]}